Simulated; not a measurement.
{"formula": "RhGe", "space_group": "P2_1/c", "property": "orbital make-up of the electronic states", "method": {"name": "r²SCAN, with Löwdin's projections of the states", "program": "our DFT code", "known_error": "In our tests on 61 crystals, our DFT code and VASP agreed within 0.05 eV on a centre and 1 point on a share nine times in ten, but another choice of orbitals often changes a share by 10 to 60% of itself, and typically moves a centre by 0.1 eV, or by 0.3 for an early metal's d and 0.7 for a metal's p."}, "notes": ["Our DFT code projects the states on free atoms' orbitals, made orthogonal by Löwdin's method, and our own script averages over energy, so counts and shares are approximate.", "A shell's centre is the mean energy of the middle 80% of its filled states, over all its element's atoms, and its marks are the means around their 10% and 90% points. Its count includes its share of the bonds, so a formally empty shell has one too.", "Energies are from the Fermi level, and states are counted down to −12 eV, or −17 for Ge 4s and Ge 4p. A shell may have gaps between its marks, so its centre is a mean and needn't be a level. Weight in a distant band can pull a mark far out, and the centre too.", "Densities of states are of both spins, and are converged to about 5%, except beside narrow peaks and in dips. Those at the Fermi level are averaged over about 0.1 eV, so beside a steep edge they take in its tail.", "The rest of the states lies in shells that aren't named, such as most elements' outer s, or in no orbital, as between the atoms. Most metals' empty p shells aren't projected on, so their neighbours' counts and shares take in part of that weight."], "structure": {"cell": {"a": 4.737, "b": 4.678, "c": 5.783, "beta": 114.45}, "sites": [["Rh", "4e", 0.1993, 0.1403, 0.3754], ["Ge", "4e", 0.2827, 0.6506, 0.5526]], "relaxed_in": "r²SCAN", "starting_structure": "a calculated one from the Alexandria database"}, "values": {"filled_shells": {"Rh 4d": {"electrons_per_atom": 8.4, "centre_eV": -3.15, "lower_mark_eV": -5.7, "upper_mark_eV": -1.2}, "Ge 4s": {"electrons_per_atom": 1.4, "centre_eV": -9.51, "lower_mark_eV": -11.9, "upper_mark_eV": -3.6}, "Ge 4p": {"electrons_per_atom": 2.6, "centre_eV": -4.57, "lower_mark_eV": -8.7, "upper_mark_eV": -1.5}}, "states_at_the_fermi_level_per_eV_per_atom": 0.11, "mean_states_per_eV_per_atom_in_ranges_from_the_fermi_level": {"−1.5 to 0 eV": 0.51, "−0.3 to 0 eV": 0.12, "0 to 0.3 eV": 0.25, "0 to 1.5 eV": 0.39}, "shares_at_the_fermi_level_percent": {"Rh 4d": 64, "Ge 4p": 24, "Ge 4s": 8, "the rest": 4}, "states_at_the_fermi_level_per_eV_per_atom_of_its_element": {"Rh 4d": 0.14, "Ge 4s": 0.017, "Ge 4p": 0.053}}, "ground_state": {"method": "r²SCAN", "program": "our DFT code", "energy_above_hull_meV_per_atom": 64, "magnetic_order": "none"}, "notes_on_the_results": {"notes": ["Within 1.5 eV of the Fermi level the density of states, per eV and atom and averaged over about 0.1 eV, is highest (0.91) at the lower end of that range. Within 1.5 eV of the Fermi level it is lowest (0.092) at −0.05 eV.", "The remaining notes are on the crystal's structure and ground state.", "The crystal lies 64 meV per atom above another structure of this formula, a measured one (COD 9008941) in space group Pnma."]}, "run_times": {"this_property": ["Our DFT code, r²SCAN single point with density of states (8 atoms, 448 k-points, 2,730-point k-mesh for the density of states): 52 s on 16 vCPUs (Intel Xeon)."]}}